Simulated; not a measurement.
{"formula": "LaMg4Pd", "space_group": "Pmma", "property": "relaxed structure and formation energy", "method": {"name": "r²SCAN", "program": "dft", "known_error": "On alloys and other crystals with few anions or none in our tests, it missed measured formation enthalpies by 0.05 eV per atom and volumes by 1.5% on average. Its competing phases and elements may have used any of our builds. Put on one zero, their energies agreed within 0.13 meV per atom in nine of ten, but about one magnetic run in fifty ended in another state."}, "notes": ["A learned potential took the relaxation's first steps, and DFT finished it. No distortion of lower symmetry was looked for, except any that an order of spins or orbitals brings, so the crystal may be unstable against one.", "The hull is built from a list of measured and predicted phases of these elements, in the same method. Most of those were relaxed by a learned potential and then loosely by DFT, which in a few left the potential's cell as it was.", "In our tests the cohesive energies of 22 transition metals missed by 0.4 eV per atom on average, and a compound carries its elements' errors in proportion.", "The states at the Fermi level are averaged over about 0.1 eV.", "A label such as Mg1 counts that element's sites, in the structure's order.", "The formation energy is relative to double hcp La, hcp Mg and fcc Pd (ferromagnetic in r²SCAN, unlike the real metal; the moments lower that metal by about 10 meV per Pd atom).", "Our list of phases has no other structure of this formula, so none was compared."], "structure": {"cell": {"a": 8.763, "b": 4.301, "c": 7.567}, "sites": [["La", "2e", 0.25, 0, 0.4032], ["Mg", "2a", 0, 0, 0], ["Mg", "2f", 0.25, 0.5, 0.0416], ["Mg", "4j", 0.0613, 0.5, 0.7033], ["Pd", "2e", 0.25, 0, 0.797]], "relaxed_in": "r²SCAN", "before_relaxation": {"source": "a calculated one from the Alexandria database", "space_group": "Pmma", "cell": {"a": 8.829, "b": 4.265, "c": 7.606}, "sites": [["La", "2e", 0.25, 0, 0.401], ["Mg", "2a", 0, 0, 0], ["Mg", "2f", 0.25, 0.5, 0.0443], ["Mg", "4j", 0.0602, 0.5, 0.7007], ["Pd", "2e", 0.25, 0, 0.7971]]}}, "values": {"formation_energy_eV_per_atom": -0.36, "energy_above_hull_meV_per_atom": 14, "cohesive_energy_eV_per_atom": 2.84, "band_gap_eV": 0.0, "states_at_fermi_level_per_eV_per_atom": 0.71, "unenhanced_sommerfeld_coefficient_mJ_per_K2_per_mol_of_atoms": 1.67, "density_g_per_cm3": 3.99, "volume_Å3_per_atom": 23.76, "magnetic_order": "none", "dimensions_of_bonding": 3, "is_polar": false, "nearest_neighbours_Å": {"Mg–Pd": 2.68, "La–Pd": 2.98}, "neighbours": {"La": "1 Pd at 2.98 Å and 12 Mg at 3.48 to 3.76 Å", "Mg1": "2 Pd at 2.68 Å (180° apart), 8 Mg (4 at 3.09 and 4 at 3.15 Å) and 2 La at 3.76 Å", "Mg2": "2 Pd at 2.84 Å, 8 Mg (2 at 3.05, 4 at 3.09 and 2 at 3.34 Å) and 2 La at 3.48 Å [distorted cuboctahedron]", "Mg3": "2 Pd at 2.80 Å, 6 Mg at 3.05 to 3.34 Å and 4 La (2 at 3.54 and 2 at 3.57 Å)", "Pd": "8 Mg (2 at 2.68, 4 at 2.80 and 2 at 2.84 Å) and 1 La at 2.98 Å"}, "lowest_mixture_of_other_formulas": [{"formula": "LaMg2Pd", "space_group": "Cmcm", "share_of_atoms": 0.536, "formation_energy_eV_per_atom": -0.54, "structure_is_from": "the Materials Project"}, {"formula": "La2Mg17", "space_group": "P6_3/mmc", "share_of_atoms": 0.31, "formation_energy_eV_per_atom": -0.093, "structure_is_from": "the Materials Project"}, {"formula": "Mg26Pd7", "space_group": "Fm-3", "share_of_atoms": 0.154, "formation_energy_eV_per_atom": -0.366, "structure_is_by_analogy": true}], "energy_above_that_mixture_meV_per_atom": 14}, "notes_on_the_results": {"notes": ["The relaxed crystal is itself among the listed phases, one from Alexandria.", "No lower state came from starting with parallel or opposed spins. The first, coarse run had moments, which died in the relaxation."]}, "run_times": {"relaxation_and_ground_state": ["The learned potential PET-MAD, first guess at the structure, which DFT may not use (12 atoms): 11 s on 4 vCPUs (Intel Xeon).", "r²SCAN single point, 10 runs: from 14 s (12 atoms, 108 k-points, light settings) to 2.1 min (24 atoms, 56 k-points, spin-polarised, light settings) on 4 vCPUs, summing to 8.1 min.", "r²SCAN single point, 3 runs: from 10 s (12 atoms, 108 k-points, spin-polarised, light settings) to 16 s (24 atoms, 56 k-points, spin-polarised, light settings) on 16 vCPUs (AMD EPYC), summing to 39 s.", "r²SCAN relaxation, 3 runs (12 atoms, 6 steps): from 18 s to 25 s (both of those: 144 k-points, spin-polarised) on 16 vCPUs (AMD EPYC), summing to 67 s.", "r²SCAN single point with band energies (12 atoms, 168 k-points, bands at 170 k-points): 26 s on 4 vCPUs (AMD EPYC 9R45).", "Together these used 63 vCPU-minutes."]}}